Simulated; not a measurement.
{"formula": "CrFe3", "space_group": "Immm", "property": "band gap", "method": {"name": "HSE06, without phonons or spin–orbit coupling", "program": "dft", "known_error": "In our tests HSE06 closed several narrow gaps, of up to 0.3 eV, and an optical one of 0.75 eV. A zero can also be false where the real crystal has a lower symmetry."}, "notes": ["The remaining notes are on the crystal's structure and ground state.", "r²SCAN puts the magnetic metals Cr, Fe and Co too low in energy beside many of their compounds, so one that has been made can seem unstable, most of all where that element is among its competing phases.", "r²SCAN can give a metal moments that are too large, or that the real one lacks, and can choose the wrong order."], "caution": "Some of these results are doubtful; see the notes after them.", "values": {"band_gap_eV": 0.0}, "structure": {"cell": {"a": 2.917, "b": 4.012, "c": 8.078}, "sites": [["Cr", "2a", 0, 0, 0], ["Fe", "2c", 0.5, 0.5, 0], ["Fe", "4j", 0.5, 0, 0.2526]], "relaxed_in": "r²SCAN", "starting_structure": "a calculated one from the Alexandria database"}, "ground_state": {"method": "r²SCAN", "program": "dft", "energy_above_hull_meV_per_atom": 122, "band_gap_eV": 0.0, "magnetic_order": "ferrimagnetic"}, "notes_on_the_results": {"notes": ["Neither spin has a gap at the Fermi level in HSE06.", "The moments change markedly in HSE06: one on Cr is 3.09 μB, against 2.09 μB in r²SCAN.", "In a metal a hybrid usually overstates the moments of d electrons, so the larger moment needn't be the right one."]}, "run_times": {"this_property": ["HSE06 single point with band energies (4 atoms, 384 k-points, bands at 9 k-points, spin-polarised): 13 s on 16 vCPUs (AMD EPYC).", "HSE06 single point (4 atoms, 384 k-points, spin-polarised): 17 s on 16 vCPUs (Intel Xeon).", "Together these used 8.0 vCPU-minutes."]}}